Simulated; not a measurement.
{"formula": "MgNi6In6", "space_group": "Immm", "property": "plasma frequency and Fermi velocity", "method": {"name": "r²SCAN", "program": "The DFT code and BoltzTraP2 26.3.1", "known_error": "In our tests on 28 metals, its plasma frequencies missed the measured ones by 13% in the median and were mostly too high, most of all in the magnets Fe and FeSn, at 1.7 and 2.6 times the measured."}, "notes": ["BoltzTraP2 interpolated the bands from 3357 irreducible k-points. The sums over the Fermi surface are at 300 K, without spin–orbit coupling. The plasma frequency is Drude's, unscreened. All electrons are taken to have one mean free path λ, which isn't calculated. Correlations that make electrons heavier are left out.", "These are the figures of the magnetic order that is given, and can change much with that order."], "caution": "The crystal's structure or ground state is in some doubt; see the notes after the results.", "values": {"plasma_frequency_eV": 4.08, "rms_fermi_velocity_1e5_m_per_s": 5.13, "resistivity_times_mean_free_path_1e-16_ohm_m2": 16.9, "lowest_plasma_frequency_eV": 2.99, "highest_plasma_frequency_eV": 5.49, "resistivity_times_mean_free_path_along_best_axis_1e-16_ohm_m2": 10.2, "resistivity_times_mean_free_path_along_worst_axis_1e-16_ohm_m2": 26.5, "spin_polarisation_of_current_percent": 9}, "structure": {"cell": {"a": 5.236, "b": 8.795, "c": 9.056}, "sites": [["Mg", "2a", 0, 0, 0], ["Ni", "4h", 0, 0.2552, 0.5], ["Ni", "8k", 0.25, 0.25, 0.25], ["In", "4g", 0, 0.3185, 0], ["In", "4i", 0, 0, 0.337], ["In", "4j", 0.5, 0, 0.1713]], "relaxed_in": "r²SCAN", "starting_structure": "a calculated one from the Alexandria database"}, "ground_state": {"method": "r²SCAN", "program": "dft", "energy_above_hull_meV_per_atom": 66, "magnetic_order": "ferromagnetic", "kind_of_order_is_decided_in_this_method": false}, "notes_on_the_results": {"notes": ["The plasma frequency is 5.49 eV along b, 3.29 along a and 2.99 along c, with a root mean square of 4.08.", "The resistivity times λ is 10.2 × 10⁻¹⁶ Ω m² along b, 23.7 along a and 26.5 along c, with a harmonic mean of 16.9.", "The mean plasma frequency is 3.01 eV for the majority spin and 2.75 eV for the minority spin, which add in squares. In these sums the two spins have 0.23 and 0.16 states per eV and atom, with root-mean-square velocities of 4.94 and 5.40 × 10⁵ m/s. With one relaxation time, the current's spin polarisation is 9%, in favour of the majority spin.", "The remaining notes are on the crystal's structure and ground state.", "The magnetic order is undecided, since the lowest states are too close to rank with confidence. DFT often gives a metal weak moments that the real one lacks, so this one's may not be real."]}, "run_times": {"this_property": ["r²SCAN single point with band energies, 17 runs (13 atoms, 500 k-points, spin-polarised): from 22 s (bands at 71 k-points) to 69 s (bands at 320 k-points) on 16 vCPUs (AMD EPYC), summing to 13 min.", "BoltzTraP2, band interpolation and Boltzmann transport, 4 runs (13 atoms): from 7 s (14 bands, 200 irreducible k-points) to 17 s (15 bands, 1,220 irreducible k-points) on 4 vCPUs (AMD EPYC), summing to 40 s.", "BoltzTraP2, band interpolation and Boltzmann transport (13 atoms, 15 bands, 3,357 irreducible k-points): 43 s on 32 vCPUs (Intel Xeon).", "Together these used 3.8 vCPU-hours."]}}